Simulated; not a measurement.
{"title": "A matched pair for the selective deposition of Ru: Ru(EtCp)₂, with Si(nPr)Cl₃ as the inhibitor, on TiN(100) and on Si₃N₄", "precursor": "Ru(EtCp)₂ [bis(ethylcyclopentadienyl)ruthenium]", "inhibitor": "Si(nPr)Cl₃ [trichloro(propyl)silane]", "co-reactant": "H₂ [hydrogen]", "series": ["Selective deposition: Ru(EtCp)₂ [bis(ethylcyclopentadienyl)ruthenium], after each inhibitor, on two surfaces. The first is bare TiN(100), and the second is amorphous Si₃N₄ with 4.3 NH₂ and 4.3 NH per nm²"], "method": "Plane-wave PAW DFT, on periodic slabs. Learned potentials quenched any glass and proposed the poses and paths, and r²SCAN+rVV10 refined the lowest, so it gives the structures, bond lengths and charges. The other functionals' energies are single points on those structures, with hybrids only where the slab has a gap. A lower pose or path may exist, and only a few sorts of first reaction were searched. On a layer those were up to three sorts at what is left of the surface, and one attack on the inhibitor.", "known_errors": "Such calculations failed our test of whether they predict a measured selectivity. A kinetic rule, which we fixed beforehand, turned their energies into a call of growth on one surface, on the other, or with no selectivity. It was right for 22 of 50 published cases (44%), where always saying “no selectivity” is right for 25. Of the 25 selective cases it got 6 and had 3 backwards, and it called 9 of the other 25 selective. Where all the functionals agreed it was right for 19 of 38. On 24 further cases it got 11, as does that same guess. This tests the slabs, the energies and that rule together, and says nothing of any one energy's accuracy. The simpler comparisons of rates that are given here weren't tested themselves, and neither they nor the methods' agreement should be read as a forecast of whether or where a film grows. Each surface is one small, ideal patch, which is taken to stay as it is. A rate is that of the most reactive site that was found, however scarce, so a face with few such sites can seem as reactive as one with many. Steps, grain boundaries, dirt, later reactions, the precursor's decomposition in the gas and the growth of nuclei are left out, so a ratio of first steps' rates isn't a film's selectivity. This method's transition states missed our check against measurements: r²SCAN+rVV10 put 18 of 19, mostly of small molecules on silicon and metals, lower against the gas than experiments do, and was off by 0.38 eV on average (76% of their mean size, or 3.7 decades in a rate at 250 °C), and rev-vdW-DF2 by 0.30 eV (59%). A second check judged r²SCAN+rVV10's mean errors by pass marks that we fixed beforehand. Its measurements are mostly of small molecules, and its desorptions mostly of weakly bound ones, near 200 K. The 55 free-energy barriers to desorption from metals were 22% off, mostly too high, which passes, but is no better than guessing one value for all (rev-vdW-DF2 was 30% off, mostly too low, and misses). Without Au and Ag r²SCAN+rVV10's error is 32%, which would miss. The 31 on bare oxides and graphite were 18% off, which passes (rev-vdW-DF2 was 29% off, and misses). The 20 prefactors of desorption were 1.5 decades off, mostly too high, which only just passes, but is no better than guessing one value for all. The 16 free-energy barriers to a first reaction on metals were 26% off, mostly too low, which misses (rev-vdW-DF2 was 26% off, mostly too low, and misses). The 14 free-energy barriers to a layer's decomposition on metals were 51% off, mostly too high, which misses, and is no better than guessing one value for all (rev-vdW-DF2 was 50% off, and misses). The worst was four times too high, in a perfect layer that left its fragments no free site, and 3 more layers gave no value. The 10 chances that a precursor reacts at a collision were 4.2 decades off, too high in 8, which misses, and is no better than guessing one value for all (rev-vdW-DF2 was 4.0 decades off, too high in 8, and misses). About half of those references are our estimates from the dose that saturates a face, whereas the calculation is for its best site. The 12 chances that H₂ or CH₄ reacts at a collision with a metal were 1.6 decades off, too high in 12, which passes (rev-vdW-DF2 was 1.0 decades off, too high in 10, and passes). The 43 full layers' densities were 27% off, which misses. On metals the outcome was right for 42 of 43 molecules that react on heating, and 18 of 27 that leave whole, which misses. Another 5 of its slowest cases hadn't ended. No rate was checked for a precursor of Mo, Ru or Hf, on a native oxide, or for any precursor on a layer. The Si₃N₄ slab isn't in its lowest form. The values here count from the slab as it was prepared, unless they say otherwise.", "definitions": "Energies are electronic ones, in eV, with no zero-point term. A binding energy, a top and a reaction energy count from the surface and the molecule apart, and are negative where they lie lower. A reaction's top is its highest saddle, or what stands in for one, and its products may lie higher still. Its barrier is that top above the whole molecule's bound state, as it's given. No barrier was searched between that state and the gas or a path's start, so the desorption barrier is taken as the binding's size. A reaction's values are those of the site where its path was followed, and its product may lie lower at another. A table of the fastest reaction's rates takes each method's own fastest at each temperature. But on a layer each reaction's way in from the gas was followed too, and gives the top where it's the harder step. A layer's loss counts from the intact layer, with any co-reactant apart. It's that of one of the better-held molecules, so a weaker one may go sooner, and the last ones later. A method that has no value for it is given r²SCAN+rVV10's in the fates. Those and the uptakes are a freshly dosed layer's, before any co-reactant. A star marks what is bound to the surface, and ·H a molecule or ligand that has taken up a hydrogen.", "rates": {"about": "Rates are by transition-state theory, from each named method's energies on r²SCAN+rVV10's structures, with a value for each temperature. The spread is the range of the methods' logarithms. rev-vdW-DF2 and optB88-vdW are close kin, so their agreement shows little. Gases are ideal, with their translation, rigid rotation, symmetry number and spin. Calculated vibrations are r²SCAN+rVV10's harmonic ones, of the whole molecule and of the surface's light atoms that it engages. A small imaginary one counts as real, and any under 50 cm⁻¹ is raised to that. Estimated vibrations come from a rule of ours, which turns a gas's rigid motions into soft vibrations and is fitted to calculated ones, so their prefactors are only typical ones. On 919 calculated states, most of them outside that fit, it misses the free energy's thermal part by 12% on average (about 13-fold in a rate at 280 °C), and by far more with bulky ligands, so it's shifted to match a like calculated state where there is one. For a bulky precursor that is bonded or reacting on an insulator's layer, that shift instead comes from fits of ours to how tightly its structure is held, made on about 4,000 calculated states. With each face left out in turn, they miss those states' thermal part by 5% on average (about threefold in a rate at 250 °C). They're less sure in the most crowded states, and at a top that is no saddle. On a conductor's layer the same fits are used, and are less sure, since they were made on insulators. They're corrected there by half of their mean miss on the clean face, for that precursor or else for others. Every site is taken to cover 0.2 nm², to match the calculated one, to ignore its neighbours and to trap each molecule that strikes it while it's empty. Desorption follows from that by detailed balance. “At once” marks a constant over kT/h, about 10¹³ s⁻¹, where this theory fails and no spread is given. A reaction's rate is how fast an unreacted site is converted for good, if that were its only reaction. A product can fall back until its by-product leaves, or until a further step uses it up, which is assumed to take a second. Only the time that a site spends unreacted is counted, so a rate can exceed that step's. A layer's group that leaves as a molecule counts as lost only once it's in the gas. An H atom that splits off an arriving molecule on a metal is assumed not to return. The rate includes the wait for a molecule, so it can't exceed the collisions, and methods that all reach that limit may still differ on the barrier. Tunnelling, other conformers and a weakly bound molecule's free gliding are left out, so the spread isn't the whole error. These are single steps on an ideal face, and not rates of growth.", "celsius": [150, 250, 350], "pressures_Pa": {"precursor": 10, "inhibitor": 100, "co-reactant": 100}}, "surfaces": {"TiN(100)": {"is": "bare TiN(100)", "work_function_eV": {"r²SCAN+rVV10": 2.79}}, "Si₃N₄": {"is": "amorphous Si₃N₄ with 4.3 NH₂ and 4.3 NH per nm²", "note": "This is one patch of 1.2 nm² of one glass, whose sites differ from each other and from other patches'. Its top has tetrahedra that share an edge, which may be unusually reactive.", "slab's_band_edges_from_the_vacuum_eV": {"r²SCAN+rVV10": {"highest_filled": -4.53, "lowest_empty": -0.76}, "HSE06-D3(BJ)": {"highest_filled": -5.15, "lowest_empty": -0.75}}}}, "precursor_on_the_clean_surfaces": {"TiN(100)": {"cell": "1.16 nm², 104 atoms before the gas, 3×3 k-points and 510 eV", "doubts": ["Some of these results are doubtful; see the notes after them."], "whole_molecule": {"held_by": "no bond or hydrogen bond, going by distances", "shortest_distances_Å": {"its C to the face's Ti": 2.78}, "bader_charge_of_the_bound_molecule_e": -0.08, "binding_energy_eV": {"r²SCAN+rVV10": -1.09, "rev-vdW-DF2": -0.86, "optB88-vdW": -1.1, "spread": "0.24 eV (22%)"}, "vibrations": "calculated", "desorption": {"log10_prefactor_per_second_at_250_C": 17.9, "log10_rate_constant_per_second": {"r²SCAN+rVV10": [5.9, 8.2, 9.8], "rev-vdW-DF2": [8.6, 10.4, 11.6], "optB88-vdW": [5.8, 8.2, 9.7], "spread": [2.8, 2.2, 1.9]}}}, "fastest_reaction_by_r²SCAN+rVV10_at_250_C": {"equation": "Ru(EtCp)₂ → C₁₄H₁₇Ru* + H*, by C–H scission, on the face's metal atoms", "doubts": ["Some of these results are doubtful; see the notes after them."], "sort": "scission of one of its C–H bonds on the face's metal atoms", "lengths_at_its_top_Å": {"C–H, parting": 2.07}, "bader_charge_of_the_gas's_atoms_at_its_end_e": -1.14, "reaction_energy_eV": {"r²SCAN+rVV10": -0.68, "rev-vdW-DF2": -0.2, "optB88-vdW": -0.58, "spread": "0.48 eV (71%)"}, "vibrations": "calculated", "log10_prefactor_per_second_at_250_C": 13.2, "notes_on_the_results": {"doubts": ["By r²SCAN+rVV10 at 250 °C its H could return within a second, so its rate holds only if that H is carried off.", "On its path the molecule comes near its periodic image, so the values include that contact.", "Its reaction energy is that of a lower form of the product, to which no way was calculated."]}}, "other_reactions": [{"equation": "Ru(EtCp)₂ → C₁₄H₁₇Ru* + H*, by C–H scission, with the H going to the face's N", "doubts": ["Some of these results are doubtful; see the notes after them."], "r²SCAN+rVV10": {"reaction_energy_eV": -0.38}, "notes_on_the_results": {"doubts": ["At 250 °C its product mostly falls back.", "On its path the molecule comes near its periodic image, so the values include that contact."]}}, {"equation": "Ru(EtCp)₂ → Ru(EtCp)* + EtCp*", "r²SCAN+rVV10": {"reaction_energy_eV": -1.98}}], "notes_on_the_results": {"doubts": ["The program warned of the electronic state or energy of the bound molecule (density in vacuum)."]}}, "Si₃N₄": {"cell": "1.16 nm², 105 atoms before the gas, 1×1 k-points and 510 eV", "doubts": ["Some of these results are doubtful; see the notes after them."], "whole_molecule": {"held_by": "no bond or hydrogen bond, going by distances", "shortest_distances_Å": {"its H to the face's Si": 2.65}, "bader_charge_of_the_bound_molecule_e": -0.01, "binding_energy_eV": {"r²SCAN+rVV10": -0.91, "rev-vdW-DF2": -0.8, "optB88-vdW": -1.08, "HSE06-D3(BJ)": -1.05, "ωB97M-V": -1.04, "spread": "0.28 eV (31%)"}, "vibrations": "calculated", "desorption": {"log10_prefactor_per_second_at_250_C": 17.6, "log10_rate_constant_per_second": {"r²SCAN+rVV10": [8.0, 9.8, 11.0], "rev-vdW-DF2": [9.3, 10.9, 12.0], "optB88-vdW": [6.0, 8.2, 9.7], "HSE06-D3(BJ)": [6.3, 8.5, 9.9], "ωB97M-V": [6.5, 8.6, 10.0], "spread": [3.3, 2.7, 2.3]}}}, "fastest_reaction_by_r²SCAN+rVV10_at_250_C": {"equation": "N–H* + Ru(EtCp)₂ → N–Ru(EtCp)* + EtCpH", "doubts": ["Some of these results are doubtful; see the notes after them."], "sort": "exchange of its EtCp with the face's N–H", "lengths_at_its_top_Å": {"N–H, parting": 1.43, "H–C, forming": 1.29, "Ru–N, forming": 2.11}, "reaction_energy_with_the_by_product_in_the_gas_eV": {"r²SCAN+rVV10": 1.74, "rev-vdW-DF2": 1.67, "optB88-vdW": 1.47, "HSE06-D3(BJ)": 1.69, "ωB97M-V": 1.82, "spread": "0.35 eV (20%)"}, "desorption_barrier_of_the_by_product_eV": {"r²SCAN+rVV10": 0.66, "rev-vdW-DF2": 0.56, "optB88-vdW": 0.74, "HSE06-D3(BJ)": 0.54, "ωB97M-V": 0.48, "spread": "0.26 eV (39%)"}, "vibrations": "calculated", "log10_prefactor_per_second_at_250_C": 12.3, "notes_on_the_results": {"doubts": ["A stretch of its way has no located saddle, and a higher one may lie there.", "A path with a saddle 0.18 eV lower was passed over, for its poorer product or its other stages."]}}, "notes_on_the_results": {"doubts": ["The bound molecule comes within 2.7 Å of its periodic image, so its energy includes that contact."]}}}, "inhibitor_on_the_clean_surfaces": {"TiN(100)": {"cell": "1.16 nm², 104 atoms before the gas, 3×3 k-points and 510 eV", "whole_molecule": {"held_by": "1 bond between its Si and the face's N and 3 bonds between its Cl and the face's Ti", "shortest_distances_Å": {"its Si to the face's N": 1.72, "its Cl to the face's Ti": 2.5}, "its_most_stretched_bond": "Si–Cl, by 17%", "bader_charge_of_the_bound_molecule_e": -0.04, "binding_energy_eV": {"r²SCAN+rVV10": -1.91, "rev-vdW-DF2": -1.63, "optB88-vdW": -1.82, "spread": "0.28 eV (15%)"}, "vibrations": "calculated", "desorption": {"log10_prefactor_per_second_at_250_C": 18.7, "log10_rate_constant_per_second": {"r²SCAN+rVV10": [-2.8, 1.3, 4.1], "rev-vdW-DF2": [0.6, 4.1, 6.4], "optB88-vdW": [-1.7, 2.2, 4.9], "spread": [3.4, 2.8, 2.3]}}}, "fastest_reaction_by_r²SCAN+rVV10_at_250_C": {"equation": "Si(nPr)Cl₃ → Si(nPr)Cl₂* + Cl*", "doubts": ["Some of these results are doubtful; see the notes after them."], "sort": "scission of its Si–Cl bond", "lengths_at_its_top_Å": {"Si–Cl, parting": 3.44}, "bader_charge_of_the_gas's_atoms_at_its_end_e": -0.01, "reaction_energy_eV": {"r²SCAN+rVV10": -2.1, "rev-vdW-DF2": -1.76, "optB88-vdW": -1.99, "spread": "0.34 eV (16%)"}, "vibrations": "calculated", "log10_prefactor_per_second_at_250_C": 13.0, "notes_on_the_results": {"doubts": ["By r²SCAN+rVV10 at 250 °C its product mostly falls back, so its rate rests on the assumed further step, and would be higher if that is quicker."]}}, "other_reactions": [{"equation": "Si(nPr)Cl₃ → SiC₃H₇Cl₂* + Cl*", "r²SCAN+rVV10": {"reaction_energy_eV": -2.6}}]}, "Si₃N₄": {"cell": "1.16 nm², 105 atoms before the gas, 1×1 k-points and 510 eV", "whole_molecule": {"held_by": "no bond or hydrogen bond, going by distances", "shortest_distances_Å": {"its Cl to the face's H": 2.68}, "bader_charge_of_the_bound_molecule_e": -0.02, "binding_energy_eV": {"r²SCAN+rVV10": -0.68, "rev-vdW-DF2": -0.61, "optB88-vdW": -0.82, "HSE06-D3(BJ)": -0.84, "ωB97M-V": -0.75, "spread": "0.23 eV (34%)"}, "vibrations": "calculated", "desorption": {"log10_prefactor_per_second_at_250_C": 17.5, "log10_rate_constant_per_second": {"r²SCAN+rVV10": [10.6, 12.0, 12.8], "rev-vdW-DF2": [11.5, 12.6, "at once"], "optB88-vdW": [8.9, 10.6, 11.7], "HSE06-D3(BJ)": [8.8, 10.4, 11.6], "ωB97M-V": [9.8, 11.2, 12.2], "spread": [2.7, 2.2, null]}}}, "fastest_reaction_by_r²SCAN+rVV10_at_250_C": {"equation": "N–H* + Si(nPr)Cl₃ → N–Si(nPr)Cl₂* + HCl", "sort": "exchange of its Cl with the face's N–H", "lengths_at_its_top_Å": {"N–H, parting": 1.02, "Si–Cl, parting": 2.15, "Si–N, forming": 2.12}, "vibrations": "calculated", "log10_prefactor_per_second_at_250_C": 10.5}}}, "inhibitor_layers": {"TiN(100)": {"form": "a layer of SiC₃H₇Cl₂ and Cl from Si(nPr)Cl₃, held by Si–Ti and Cl–Ti bonds (Si(nPr)Cl₃ → SiC₃H₇Cl₂* + Cl*)", "doubts": ["Some of these results are doubtful; see the notes after them."], "molecules_in_the_cell": 3, "molecules_per_nm2": 1.7, "height_Å": 5.8, "bonds_to_the_face_of_its_largest_fragment": {"Si–Ti": {"for_each_molecule": 1.0, "mean_Å": 2.62}, "Cl–Ti": {"for_each_molecule": 2.0, "mean_Å": 2.66}}, "share_of_the_face_hidden_from_above": 0.79, "widest_opening_from_above_Å": 3.3, "widest_opening_with_one_missing_Å": 5.7, "energy_of_adding_the_first_eV": {"r²SCAN+rVV10": -2.56, "rev-vdW-DF2": -2.19, "optB88-vdW": -2.46, "spread": "0.37 eV (14%)"}, "loss_by_H₂": {"equation": "C₃H₇Cl₂Si* + H₂ → C₃H₈Cl₂Si + H*", "doubts": ["Some of these results are doubtful; see the notes after them."], "note": "In r²SCAN+rVV10 its top is crossed far faster than this, and the rate is set by the escape of what leaves.", "reaction_energy_with_the_by_product_adsorbed_eV": {"r²SCAN+rVV10": 0.46, "rev-vdW-DF2": 0.63, "optB88-vdW": 0.58, "spread": "0.17 eV (37%)"}, "reaction_energy_with_the_by_product_in_the_gas_eV": {"r²SCAN+rVV10": 1.97, "rev-vdW-DF2": 1.98, "optB88-vdW": 2.15, "spread": "0.18 eV (9%)"}, "vibrations": "calculated", "log10_rate_per_molecule_per_second": {"r²SCAN+rVV10": [-14.2, -9.8, -6.9], "rev-vdW-DF2": [-14.3, -9.9, -6.9], "optB88-vdW": [-16.2, -11.5, -8.3], "spread": [2.0, 1.7, 1.4]}, "notes_on_the_results": {"doubts": ["The layer is crowded, in that its weakest molecule gains 0.3 eV less than a lone one in r²SCAN+rVV10. Any one molecule's loss can relieve that, so a fast loss may only thin the layer."]}}, "notes_on_the_results": {"doubts": ["The program warned of the cell with 1 molecule (density in vacuum).", "The program warned of the cell with 2 molecules (density in vacuum).", "The program warned of the cell with 3 molecules (density in vacuum).", "The program warned of the cell with 4 molecules (density in vacuum).", "The program warned of the layer with a hole (density in vacuum)."]}}, "Si₃N₄": {"form": "a layer of SiC₃H₇Cl₂ from Si(nPr)Cl₃, held by Si–N bonds, in place of some of the face's H (Si(nPr)Cl₃ + H* → SiC₃H₇Cl₂* + HCl)", "doubts": ["Some of these results are doubtful; see the notes after them."], "molecules_in_the_cell": 3, "molecules_per_nm2": 2.6, "height_Å": 5.2, "bonds_to_the_face": {"Si–N": {"for_each_molecule": 1.0, "mean_Å": 1.69}}, "share_of_the_face_hidden_from_above": 0.86, "widest_opening_from_above_Å": 2.5, "widest_opening_with_one_missing_Å": 4.0, "face's_protons_left_in_the_cell": {"N–H": 12}, "energy_of_adding_the_first_eV": {"r²SCAN+rVV10": -0.54, "rev-vdW-DF2": -0.52, "optB88-vdW": -0.7, "HSE06-D3(BJ)": -0.77, "ωB97M-V": -0.68, "spread": "0.25 eV (46%)"}, "loss_by_heat": {"equation": "C₃H₈Cl₂NSi* + H* → C₃H₉Cl₂NSi", "doubts": ["Some of these results are doubtful; see the notes after them."], "reaction_energy_with_the_by_product_in_the_gas_eV": {"r²SCAN+rVV10": 3.14, "rev-vdW-DF2": 2.82, "optB88-vdW": 3.2, "HSE06-D3(BJ)": 3.37, "ωB97M-V": 3.46, "spread": "0.64 eV (20%)"}, "vibrations": "calculated", "log10_rate_per_molecule_per_second": {"r²SCAN+rVV10": [-19.3, -13.1, -8.8], "rev-vdW-DF2": [-17.2, -11.4, -7.4], "optB88-vdW": [-18.3, -12.2, -8.0], "HSE06-D3(BJ)": [-19.6, -13.0, -8.7], "ωB97M-V": [-20.8, -14.1, -9.6], "spread": [3.6, 2.7, 2.2]}, "notes_on_the_results": {"doubts": ["The layer is crowded, in that its weakest molecule gains 0.6 eV less than a lone one in r²SCAN+rVV10. Any one molecule's loss can relieve that, so a fast loss may only thin the layer."]}}, "loss_by_H₂": {"equation": "C₃H₇Cl₂Si* + H₂ → C₃H₈Cl₂Si + H*", "doubts": ["Some of these results are doubtful; see the notes after them."], "reaction_energy_with_the_by_product_in_the_gas_eV": {"r²SCAN+rVV10": 1.14, "rev-vdW-DF2": 1.07, "optB88-vdW": 1.37, "HSE06-D3(BJ)": 1.24, "ωB97M-V": 1.33, "spread": "0.30 eV (26%)"}, "vibrations": "calculated", "log10_rate_per_molecule_per_second": {"r²SCAN+rVV10": [-20.7, -16.1, -13.0], "rev-vdW-DF2": [-20.4, -15.8, -12.8], "optB88-vdW": [-21.3, -16.5, -13.3], "HSE06-D3(BJ)": [-20.5, -15.9, -12.8], "ωB97M-V": [-22.7, -17.7, -14.3], "spread": [2.3, 1.9, 1.5]}, "notes_on_the_results": {"doubts": ["A stretch of its way has no located saddle, and a higher one may lie there.", "The layer is crowded, in that its weakest molecule gains 0.6 eV less than a lone one in r²SCAN+rVV10. Any one molecule's loss can relieve that, so a fast loss may only thin the layer."]}}, "notes_on_the_results": {"doubts": ["Its first molecule's energy is -0.54 eV in r²SCAN+rVV10, where the separate calculation of its reactions on the clean face gave -0.04, at another site or in another pose or cell."]}}}, "precursor_on_a_full_layer": {"TiN(100)": {"note": "These take the layer as given, though r²SCAN+rVV10 doesn't show it to stay at 150 °C.", "cell": "1.78 nm², with 202 atoms in the slab and its layer, 2×2 k-points and a cutoff of 510 eV", "whole_molecule": {"held_by": "no bond or hydrogen bond, going by distances", "shortest_distances_Å": {"its H to an inhibitor's Cl": 2.63}, "height_of_its_Ru_above_the_undisturbed_layer's_highest_heavy_atom_Å": 1.0, "bader_charge_of_the_bound_molecule_e": 0.0, "binding_energy_eV": {"r²SCAN+rVV10": -0.89, "rev-vdW-DF2": -0.8, "optB88-vdW": -1.11, "spread": "0.31 eV (35%)"}, "vibrations": "estimated", "desorption": {"log10_prefactor_per_second_at_250_C": 18.2, "log10_rate_constant_per_second": {"r²SCAN+rVV10": [9.0, 10.8, 12.0], "rev-vdW-DF2": [10.1, 11.7, 12.7], "optB88-vdW": [6.3, 8.6, 10.2], "spread": [3.8, 3.1, 2.5]}}}, "reactions": "The clean face's reaction Ru(EtCp)₂ → Ru(EtCp)* + EtCp* wasn't searched here. The clean face's reaction Ru(EtCp)₂ → C₁₄H₁₇Ru* + H*, by C–H scission, with the H going to the face's N wasn't searched here. The products of scission of one of its C–H bonds on the face's metal atoms didn't keep their bonds as DFT relaxed them. The products of an attack at the Cl that anchors the inhibitor, with a ligand going to the face's Ti didn't keep their bonds as DFT relaxed them."}, "Si₃N₄": {"cell": "1.16 nm², with 141 atoms in the slab and its layer, 1×1 k-points and a cutoff of 510 eV", "whole_molecule": {"held_by": "no bond or hydrogen bond, going by distances", "shortest_distances_Å": {"its H to an inhibitor's Cl": 2.69}, "height_of_its_Ru_above_the_undisturbed_layer's_highest_heavy_atom_Å": 0.9, "bader_charge_of_the_bound_molecule_e": 0.01, "binding_energy_eV": {"r²SCAN+rVV10": -0.85, "rev-vdW-DF2": -0.81, "optB88-vdW": -1.18, "HSE06-D3(BJ)": -0.9, "ωB97M-V": -1.02, "spread": "0.37 eV (44%)"}, "vibrations": "estimated", "desorption": {"log10_prefactor_per_second_at_250_C": 18.2, "log10_rate_constant_per_second": {"r²SCAN+rVV10": [9.5, 11.2, 12.3], "rev-vdW-DF2": [9.9, 11.5, 12.6], "optB88-vdW": [5.5, 7.9, 9.6], "HSE06-D3(BJ)": [8.8, 10.6, 11.8], "ωB97M-V": [7.4, 9.5, 10.9], "spread": [4.4, 3.6, 3.0]}}}, "fastest_reaction_by_r²SCAN+rVV10_at_250_C": {"equation": "N–H* + Ru(EtCp)₂ → N–Ru(EtCp)* + EtCpH", "doubts": ["Its way in between the inhibitors wasn't followed all the way from the gas, and may have a higher point."], "sort": "exchange of its EtCp with the face's N–H", "lengths_at_its_top_Å": {"N–H, parting": 1.65, "H–C, forming": 3.03, "Ru–N, forming": 2.22}, "reaction_energy_with_the_by_product_in_the_gas_eV": {"r²SCAN+rVV10": 2.32, "rev-vdW-DF2": 2.3, "optB88-vdW": 2.02, "HSE06-D3(BJ)": 2.23, "ωB97M-V": 2.31, "spread": "0.30 eV (13%)"}, "vibrations": "estimated", "log10_prefactor_per_second_at_250_C": 12.9}}}, "precursor_on_a_layer_with_one_molecule_missing": {"TiN(100)": {"note": "These take the layer as given, though r²SCAN+rVV10 doesn't show it to stay at 150 °C.", "cell": "1.78 nm², with 188 atoms in the slab and its layer, 2×2 k-points and a cutoff of 510 eV", "not_searched": ["The clean face's reaction Ru(EtCp)₂ → Ru(EtCp)* + EtCp* wasn't searched here.", "The clean face's reaction Ru(EtCp)₂ → C₁₄H₁₇Ru* + H*, by C–H scission, with the H going to the face's N wasn't searched here.", "The products of scission of one of its C–H bonds on the face's metal atoms didn't keep their bonds as DFT relaxed them."], "whole_molecule": {"held_by": "no bond or hydrogen bond, going by distances", "shortest_distances_Å": {"its C to the face's Ti": 2.7}, "height_of_its_Ru_above_the_undisturbed_layer's_highest_heavy_atom_Å": -1.1, "bader_charge_of_the_bound_molecule_e": 0.02, "binding_energy_eV": {"r²SCAN+rVV10": -1.65, "rev-vdW-DF2": -1.45, "optB88-vdW": -1.78, "spread": "0.33 eV (20%)"}, "vibrations": "estimated", "desorption": {"log10_prefactor_per_second_at_250_C": 18.2, "log10_rate_constant_per_second": {"r²SCAN+rVV10": [0.0, 3.5, 5.8], "rev-vdW-DF2": [2.3, 5.4, 7.4], "optB88-vdW": [-1.6, 2.2, 4.7], "spread": [3.9, 3.2, 2.7]}}}}, "Si₃N₄": {"cell": "1.16 nm², with 129 atoms in the slab and its layer, 1×1 k-points and a cutoff of 510 eV", "whole_molecule": {"held_by": "no bond or hydrogen bond, going by distances", "shortest_distances_Å": {"its H to an inhibitor's Cl": 2.81}, "height_of_its_Ru_above_the_undisturbed_layer's_highest_heavy_atom_Å": 1.5, "bader_charge_of_the_bound_molecule_e": 0.0, "binding_energy_eV": {"r²SCAN+rVV10": -0.75, "rev-vdW-DF2": -0.67, "optB88-vdW": -0.99, "HSE06-D3(BJ)": -0.8, "ωB97M-V": -0.89, "spread": "0.32 eV (43%)"}, "vibrations": "estimated", "desorption": {"log10_prefactor_per_second_at_250_C": 18.2, "log10_rate_constant_per_second": {"r²SCAN+rVV10": [10.6, 12.1, 13.1], "rev-vdW-DF2": [11.5, 12.8, "at once"], "optB88-vdW": [7.7, 9.8, 11.1], "HSE06-D3(BJ)": [10.0, 11.6, 12.7], "ωB97M-V": [9.0, 10.8, 12.0], "spread": [3.8, 3.0, null]}}}, "fastest_reaction_by_r²SCAN+rVV10_at_250_C": {"equation": "N–H* + Ru(EtCp)₂ → N–Ru(EtCp)* + EtCpH", "sort": "exchange of its EtCp with the face's N–H", "lengths_at_its_top_Å": {"N–H, parting": 1.37, "H–C, forming": 1.35, "Ru–N, forming": 2.27}, "reaction_energy_with_the_by_product_in_the_gas_eV": {"r²SCAN+rVV10": 2.31, "rev-vdW-DF2": 2.27, "optB88-vdW": 2.02, "HSE06-D3(BJ)": 2.29, "ωB97M-V": 2.34, "spread": "0.32 eV (14%)"}, "vibrations": "estimated", "log10_prefactor_per_second_at_250_C": 12.0}}}, "comparison": {"about": "These are calculated steps on ideal slabs, and no forecast of whether or where a film grows, even where the methods agree. A rule that we built on such steps called 22 of 50 published cases of selective deposition rightly (44%), where always saying “no selectivity” gets 25. What follows comes from the same states as the rates above. The precursor's uptake is how often an empty site gains it for at least a second. Where the bound molecule stays that long, every collision is assumed to count, less any that a calculated saddle before that state turns back. Otherwise it's the collisions times the chance of its likeliest reaction that leaves its central atom there. It has a range where a product can fall back or carry that atom off, or where the whole molecule, if it ignored its neighbours, would fill most sites but leaves within a second, as the further step that uses that state up takes a second or no time. Where r²SCAN+rVV10 has a by-product leave within that second, its calculated exit is the further step, and gives no range. By our own criterion the inhibitor stays where a lone molecule takes the layer's form within 100 s at 100 Pa, and then can't return to the gas within a second. A form that loses an H to a metal, or an acidic one to a bare metallic nitride's N or a metal's adsorbed O (whose hop to the metal is assumed), stays instead unless it's over 0.2 eV uphill in free energy, with that H adsorbed or gone as H₂ at 0.1 Pa, and always where we lack the H's energy. The layer is then taken to be complete, unless heat removes one of its molecules, or takes one over the top of a scission on a metal (other than a β hydrogen's), within a second, which may only thin it, and the precursor then has no rate. Nor has it where a form that wouldn't last crosses such a top, or loses one of two fragments other than H, sooner than it returns to the gas. Otherwise, where no form stays the surface is taken to be clean, though a few molecules may still break there, and where only another form does, whose layer wasn't calculated, the precursor has no rate. A layer is full by our own cut-off on what a further molecule gains, and a missing molecule's site is as it was before the inhibitor came. Further bonds, cross-links and reactions of a molecule's leftover ligands are left out, and only a few sorts of loss were searched. A form that has given off a by-product is assumed not to return, though on a hydroxylated oxide it might, by taking a neighbouring OH's proton.", "the_inhibitor's_fate": {"TiN(100)": {"note": "These leave out its decomposition, which has no calculated rate.", "r²SCAN+rVV10": ["stays in another form", "stays unless it decomposes", "stays unless it decomposes"], "rev-vdW-DF2": ["stays unless it decomposes", "stays unless it decomposes", "stays unless it decomposes"], "optB88-vdW": ["stays unless it decomposes", "stays unless it decomposes", "stays unless it decomposes"]}, "Si₃N₄": {"r²SCAN+rVV10": ["stays", "stays", "stays"], "rev-vdW-DF2": ["stays", "stays", "stays"], "optB88-vdW": ["stays", "stays", "stays"], "HSE06-D3(BJ)": ["stays", "stays", "stays"], "ωB97M-V": ["stays", "stays", "stays"]}}, "log10_of_the_precursor's_uptake_on_TiN(100)_over_that_on_Si₃N₄": {"without the inhibitor": {"r²SCAN+rVV10": ["16.6 to 21.8", "13.5 to 17.7", "11.4 to 15.0"], "rev-vdW-DF2": ["14.8 to 18.7", "12.1 to 15.2", "10.2 to 12.9"], "optB88-vdW": ["14.2 to 17.1", "11.6 to 13.9", "9.8 to 11.8"], "spread": [4.7, 3.8, 3.2]}}, "at_250_C": {"the inhibitor": "By r²SCAN+rVV10, on TiN(100) the inhibitor stays unless it decomposes, and on Si₃N₄ it stays. On TiN(100) one more molecule would still lower the free energy, by about 0.1 eV, so a real layer may be denser, and may block better. On TiN(100) each of its molecules keeps a reactive group on its Si, whose further reactions are left out. On TiN(100) no rate is given for the layer's loss by heat. On Si₃N₄ each of its molecules keeps a reactive group on its Si, whose further reactions are left out.", "without the inhibitor": "By r²SCAN+rVV10, on TiN(100) the precursor is taken up by reacting (Ru(EtCp)₂ → C₁₄H₁₇Ru* + H*, by C–H scission, on the face's metal atoms), at about 10^-3 s⁻¹, or at about 10^1 s⁻¹ if the product of another path (Ru(EtCp)₂ → C₁₄H₁₇Ru* + H*, by C–H scission, with the H going to the face's N), which can fall back, is used up at once. On TiN(100) that holds only if the H that it loses doesn't return. On Si₃N₄ the precursor is taken up by reacting (N–H* + Ru(EtCp)₂ → N–Ru(EtCp)* + EtCpH), at under 10^-10 s⁻¹. On Si₃N₄ part of that reaction's way has no calculated top, so the rate may be too high. On Si₃N₄ that reaction may have an easier way than the one that is given, so the rate may be too low. Its calculated uptake is at least tenfold faster on TiN(100) by all 3 methods."}}, "run_times": {"about": "Measured hours of all the calculations that this pair draws on, most of which other records share. A card is a GPU.", "programs": ["dft", "dft", "PET-MAD-S 1.6.0", "simple-dftd3 1.7"], "r²SCAN+rVV10": {"core_hours": 1812.29, "card_hours": 0.33}, "rev-vdW-DF2": {"core_hours": 141.88}, "optB88-vdW": {"core_hours": 152.49}, "HSE06-D3(BJ)": {"core_hours": 39.52, "card_hours": 0.09}, "ωB97M-V": {"core_hours": 186.75, "card_hours": 0.19}, "searches, and other runs": {"core_hours": 689.65, "card_hours": 0.25}}}